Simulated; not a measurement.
{"subject": "Diffusion of one Ag adatom on Cu(111) under 3% of biaxial tension", "series": ["Adatoms on Cu(111) under 3% of biaxial tension, in which the adatom changes", "Ag adatoms on Cu(111), under strain, in which the biaxial strain changes"], "substrate": "The cell has Cu₆₄ and one adatom, in 10.37 × 10.37 Å at 60°, and is 21.7 Å high. It was cut from the fcc crystal (a = 3.561 Å in r²SCAN+rVV10), with close-packed rows along x, and its lowest 32 atoms are held. The clean slab was relaxed in each semilocal method, also from one random shake, which found nothing lower by over 0.02 eV. No other reconstruction was tried, whatever the real face does.", "method": {"r²SCAN+rVV10": "Plane-wave PAW in the DFT code, with a cutoff of 450 eV (the middle of a smooth one), 3 × 3 k-points centred on Γ, Gaussian smearing of 0.15 eV extrapolated to zero, and a dipole correction. Sites and saddles were run without spin, unless a test of each found a lower magnetic state. Each site and saddle is converged to 0.03 eV/Å on DFT's own forces, and each saddle's DFT curvature along its path is negative or nearly zero, unless a doubt says otherwise. Forces had an SCF tolerance of 1e-6 eV an atom, which is looser than the default. Each energy had the default, and the program's search for lower electronic states.", "PBEsol": "Converged in the same way at its own lattice constant (+0.1%), with a cutoff of 420 eV. Its points began at r²SCAN+rVV10's, and it had no search of its own for other sites or paths.", "RPBE": "Converged in the same way at its own lattice constant (+3.2%), with a cutoff of 420 eV. Its points began at r²SCAN+rVV10's, and it had no search of its own for other sites or paths.", "search": "The learned potential PET-MAD-S v1.6.0, corrected to this case's 9 r²SCAN+rVV10 points, proposed the structures. From 6 unlike places it found 2 sites and traced 1 path between sites, and 4 exchanges with one surface atom, of which DFT followed the lowest if it came within about 0.6 eV of the hops. Every energy here is DFT's, but which sites a saddle joins, and the stability of each point in other directions, rest on that corrected potential. An exchange that DFT didn't follow can still end far below the adatom's lowest site.", "left_out": "The energies have no zero-point or thermal part, and no spin–orbit coupling. The cell is neutral, and the surface has no defects but those named."}, "known_errors": ["No measurement on a strained, capped, alloyed or partly covered metal was compared. Against 87 measured barriers on flat faces, mostly of metals, r²SCAN+rVV10's median error is 26% (0.08 eV), more often too high than too low, which misses our mark of 20%. Between cases that share an adatom or a substrate and differ by over 0.1 eV, it has the right order in 169 of 186 pairs, with a mean error of 47% of the mean difference. The measurements have errors too, and those of different laboratories sometimes differ severalfold. On the 67 that all three have, the median errors are 25% in r²SCAN+rVV10, 26% in PBEsol and 19% in RPBE.", "Against 26 measured adsorption energies of metal atoms, nearly all on metals, r²SCAN+rVV10's median error is 26% (0.53 eV; always guessing the measured median gives 15%), and it binds too strongly in 21. That misses our mark of 10%.", "A harder search from other starts, begun on another potential, was made for 24 random cases of this sort. It changed none of 31 barriers by over 0.03 eV, and 2 more had a value in only one of the searches. Rearranged structures are only met by chance, and it met one over 0.1 eV below the usual search's lowest in 1 of those cases. In one its lowest site was 1.6 eV (20%) higher.", "In 15 random cases on flat metals, two more layers with a finer k-mesh and more vacuum changed barriers by a mean of 0.01 eV (2% of their mean size) and at most 0.03 eV, and adsorption energies by a mean of 0.04 eV (1% or less of their mean size) and at most 0.14 eV. In 1 case the larger cell gave no barrier. In one more the two cells' lowest sites were unlike structures, 2.8 eV apart.", "In 11 random cases on flat metals, a wider cell changed barriers by a mean of 0.01 eV (3% of their mean size) and at most 0.07 eV, and adsorption energies by a mean of 0.04 eV (1% of their mean size) and at most 0.11 eV. In one more the two cells' lowest sites were unlike structures, 1.1 eV apart."], "meanings": "An adsorption energy is from the clean slab and the free atom, and is negative where the atom binds. A barrier for hopping is the highest saddle on the lowest route that was found from the adatom's lowest site to a copy of it, less that site's energy. A structure counts as rearranged, and not as a site, if an atom of the slab has left its place, or if the adatom lies over 2 Å below where it would touch the slab from above (by covalent radii).", "energies_eV": {"barrier for hopping, in the easiest direction": {"r²SCAN+rVV10": 0.051, "PBEsol": 0.053, "RPBE": 0.044}, "adsorption energy": {"r²SCAN+rVV10": -2.684, "PBEsol": -2.6, "RPBE": -1.786}}, "agreement_between_methods": ["The barrier for hopping spans 0.009 eV among these 3 methods, or 18% of their mean size.", "The adsorption energy spans 0.898 eV among these 3 methods, or 38% of their mean size.", "They agree on the sign of each energy that more than one of them gives."], "rates_per_second": {"about": "At 25, 100, 250 and 400 °C, for crossing one copy of that saddle from the site that its barrier counts from, by transition-state theory with no tunnelling or recrossing. Every method takes r²SCAN+rVV10's prefactors, which treat the adatom alone, on a held slab, as a quantum harmonic oscillator. The prefactors haven't been checked against measurements, and an error of 0.1 eV in a barrier changes a rate 49-fold at 25 °C and 5.6-fold at 400 °C.", "hopping, in the easiest direction": {"prefactor": "1.3e12, 1.3e12, 1.3e12, 1.3e12 (from vibrations of 1.8, 1.8 and 4.1 THz at the site, and 2.4 and 4.1 THz across the saddle)", "note": "The barrier is under 3 kT from 25 °C in r²SCAN+rVV10, PBEsol and RPBE. The motion is then no longer by separate hops, and the rate is only a scale.", "r²SCAN+rVV10": "1.8e11, 2.7e11, 4.2e11, 5.5e11", "PBEsol": "1.7e11, 2.5e11, 4.1e11, 5.3e11", "RPBE": "2.4e11, 3.3e11, 4.9e11, 6.2e11", "fastest_over_slowest": "1.4, 1.3, 1.2, 1.2"}}, "routes_in_r²SCAN+rVV10": {"barrier for hopping, in the easiest direction": "Routes of this height span the whole plane. On the corrected potential one of them has 2 moves, of 1.5 and 1.5 Å, and advances by (-2.6, 0.0) Å."}, "sites_and_saddles_in_r²SCAN+rVV10": {"lowest site": {"place": "an fcc hollow (above no atom of the second layer)", "nearest_neighbours_A": "1 Cu at 2.53, 2 Cu at 2.54", "height_over_the_clean_slab's_outermost_atom_A": 2.01, "most_displaced_atom_of_the_slab": "Cu, by 0.04 Å", "adatom's_Bader_charge_e": -0.01, "adatom's_Hirshfeld_moment_muB": 0.0, "change_in_the_work_function_eV": -0.36, "atoms_around_the_adatom_A": "Ag 0.00 0.00 0.00; Cu -1.33 -0.77 -2.02; Cu 0.00 1.54 -2.02; Cu 1.34 -0.77 -2.02; Cu 0.00 -2.98 -1.99; Cu -2.58 1.49 -1.99; Cu 2.59 1.49 -1.99"}, "saddle of the hop": {"energy_over_the_lowest_site_eV": 0.051, "place": "a bridge", "nearest_neighbours_A": "2 Cu at 2.48, 1 Cu at 2.90, 1 Cu at 2.95", "height_over_the_clean_slab's_outermost_atom_A": 2.01, "most_displaced_atom_of_the_slab": "Cu, by 0.10 Å", "adatom's_Bader_charge_e": -0.01, "adatom's_Hirshfeld_moment_muB": 0.0, "change_in_the_work_function_eV": -0.36, "adatom's_rough_share_of_the_motion_along_the_path": 0.98, "atoms_around_the_adatom_A": "Ag 0.00 0.00 0.00; Cu 0.72 1.19 -2.05; Cu -0.67 -1.21 -2.06; Cu -1.87 1.08 -1.94; Cu 1.92 -1.11 -1.94; Cu -3.23 -1.15 -2.00; Cu -0.62 3.37 -2.00; Cu 3.28 1.11 -2.00; Cu 0.68 -3.40 -2.00; Cu -0.62 0.36 -4.00"}, "other site 1": {"energy_over_the_lowest_site_eV": 0.011, "place": "an hcp hollow (above an atom of the second layer)", "nearest_neighbours_A": "3 Cu at 2.54", "height_over_the_clean_slab's_outermost_atom_A": 2.02, "most_displaced_atom_of_the_slab": "Cu, by 0.04 Å", "adatom's_Bader_charge_e": -0.01, "adatom's_Hirshfeld_moment_muB": 0.0, "change_in_the_work_function_eV": -0.37, "atoms_around_the_adatom_A": "Ag 0.00 0.00 0.00; Cu -1.33 0.77 -2.02; Cu 0.00 -1.53 -2.03; Cu 1.33 0.77 -2.02; Cu 2.59 -1.49 -2.00; Cu -2.59 -1.49 -2.00; Cu 0.00 2.99 -2.00; Cu 0.00 0.00 -4.02"}}, "clean_surface": {"work_function_eV": {"r²SCAN+rVV10": 4.8, "PBEsol": 4.82, "RPBE": 4.47}, "top_layer's_d_band_centre_from_the_Fermi_level_eV": {"r²SCAN+rVV10": {"Cu": -2.52}}}, "free_atom": {"moment_muB": {"r²SCAN+rVV10": 1.0, "PBEsol": 1.0, "RPBE": 1.0}}, "run_times": ["r²SCAN+rVV10 relaxation of a bulk metal in the DFT code (1 atoms): 8 s on 8 vCPUs (AMD EPYC).", "r²SCAN+rVV10 relaxation of a clean slab (64 atoms): 256 s on 16 vCPUs (AMD EPYC).", "search for sites and paths on the learned potential PET-MAD-S v1.6.0 (65 atoms): 176 s on 8 vCPUs (AMD EPYC).", "r²SCAN+rVV10 single points that steer the search in the DFT code, 2 runs (65 atoms): 47 to 166 s each on 16 vCPUs (Intel Xeon).", "search for sites and paths on the learned potential PET-MAD-S v1.6.0, corrected to the DFT points so far, 2 runs (65 atoms): 115 to 249 s each on 8 vCPUs (AMD EPYC, Intel Xeon).", "r²SCAN+rVV10 points that settle a minimum, and its search for lower states, in the DFT code, 2 runs (65 atoms): 348 to 410 s each on 16 vCPUs (AMD EPYC, Intel Xeon).", "r²SCAN+rVV10 points that settle a saddle, and its search for lower states, in the DFT code (65 atoms): 372 s on 16 vCPUs (AMD EPYC).", "r²SCAN+rVV10 single point of a clean slab, with the search for lower states, in the DFT code (64 atoms): 281 s on 16 vCPUs (AMD EPYC).", "r²SCAN+rVV10 states of a free atom in the DFT code (1 atoms): 28 s on 8 vCPUs (AMD EPYC).", "r²SCAN+rVV10 single points for the adatom's vibrations in the DFT code, 2 runs (65 atoms): 226 to 265 s each on 16 vCPUs (Intel Xeon).", "PBEsol relaxation of a bulk metal in the DFT code (1 atoms): 7 s on 8 vCPUs (AMD EPYC).", "PBEsol relaxation of a clean slab, 2 runs (64 atoms): 19 to 200 s each on 16 vCPUs (AMD EPYC).", "PBEsol single point of a clean slab, with the search for lower states, in the DFT code (64 atoms): 229 s on 16 vCPUs (AMD EPYC).", "PBEsol states of a free atom in the DFT code (1 atoms): 9 s on 8 vCPUs (AMD EPYC).", "PBEsol points that settle a minimum, and its search for lower states, in the DFT code, 2 runs (65 atoms): 227 to 279 s each on 16 vCPUs (Intel Xeon).", "PBEsol points that settle a saddle, and its search for lower states, in the DFT code (65 atoms): 316 s on 16 vCPUs (Intel Xeon).", "RPBE relaxation of a bulk metal in the DFT code (1 atoms): 6 s on 8 vCPUs (AMD EPYC).", "RPBE relaxation of a clean slab, 2 runs (64 atoms): 25 to 229 s each on 16 vCPUs (AMD EPYC).", "RPBE single point of a clean slab, with the search for lower states, in the DFT code (64 atoms): 277 s on 16 vCPUs (AMD EPYC).", "RPBE states of a free atom in the DFT code (1 atoms): 10 s on 8 vCPUs (AMD EPYC).", "RPBE points that settle a minimum, and its search for lower states, in the DFT code, 2 runs (65 atoms): 213 to 241 s each on 16 vCPUs (Intel Xeon).", "RPBE points that settle a saddle, and its search for lower states, in the DFT code (65 atoms): 302 s on 16 vCPUs (Intel Xeon)."]}